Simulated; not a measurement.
{"formula": "RhPd2Pt6", "space_group": "C2/m", "property": "orbital make-up of the electronic states", "method": {"name": "r²SCAN, with Löwdin's projections of the states", "program": "our DFT code", "known_error": "In our tests on 61 crystals, our DFT code and VASP agreed within 0.05 eV on a centre and 1 point on a share nine times in ten, but another choice of orbitals often changes a share by 10 to 60% of itself, and typically moves a centre by 0.1 eV, or by 0.3 for an early metal's d and 0.7 for a metal's p."}, "notes": ["Our DFT code projects the states on free atoms' orbitals, made orthogonal by Löwdin's method, and our own script averages over energy, so counts and shares are approximate.", "A shell's centre is the mean energy of the middle 80% of its filled states, over all its element's atoms, and its marks are the means around their 10% and 90% points. Its count includes its share of the bonds, so a formally empty shell has one too.", "Energies are from the Fermi level, and states are counted down to −12 eV. A shell may have gaps between its marks, so its centre is a mean and needn't be a level. Weight in a distant band can pull a mark far out, and the centre too.", "Densities of states are of both spins, and are converged to about 5%, except beside narrow peaks and in dips. Those at the Fermi level are averaged over about 0.1 eV, so beside a steep edge they take in its tail.", "The rest of the states lies in shells that aren't named, such as most elements' outer s, or in no orbital, as between the atoms. Most metals' empty p shells aren't projected on, so their neighbours' counts and shares take in part of that weight.", "These states are calculated without spin–orbit coupling, which would split Pt 5d."], "values": {"filled_shells": {"Rh 4d": {"electrons_per_atom": 8.2, "centre_eV": -2.5, "lower_mark_eV": -5.6, "upper_mark_eV": -0.5}, "Pd 4d": {"electrons_per_atom": 9.2, "centre_eV": -2.86, "lower_mark_eV": -5.3, "upper_mark_eV": -0.9}, "Pt 5d": {"electrons_per_atom": 8.9, "centre_eV": -3.36, "lower_mark_eV": -5.8, "upper_mark_eV": -0.9}}, "states_at_the_fermi_level_per_eV_per_atom": 1.17, "mean_states_per_eV_per_atom_in_ranges_from_the_fermi_level": {"−1.5 to 0 eV": 1.56, "−0.3 to 0 eV": 1.11, "0 to 0.3 eV": 1.25, "0 to 1.5 eV": 0.61}, "shares_at_the_fermi_level_percent": {"Pt 5d": 60, "Pd 4d": 18, "Rh 4d": 15, "the rest": 7}, "states_at_the_fermi_level_per_eV_per_atom_of_its_element": {"Rh 4d": 1.59, "Pd 4d": 0.94, "Pt 5d": 1.05}}, "structure": {"cell": {"a": 7.199, "b": 4.734, "c": 8.194, "beta": 101.23}, "sites": [["Rh", "2a", 0, 0, 0], ["Pd", "4i", 0.334, 0, 0.556], ["Pt", "4i", 0.0034, 0, 0.6682], ["Pt", "4i", 0.3281, 0, 0.221], ["Pt", "4i", 0.3355, 0, 0.8898]], "relaxed_in": "r²SCAN", "starting_structure": "a calculated one from the Alexandria database"}, "ground_state": {"method": "r²SCAN", "program": "our DFT code", "energy_above_hull_meV_per_atom": 51, "magnetic_order": "none"}, "notes_on_the_results": {"notes": ["Within 1.5 eV of the Fermi level the density of states, per eV and atom and averaged over about 0.1 eV, is highest (2.69) at −1.40 eV. It stays above half of that from −2.08 to −0.83 eV, which reaches beyond those 1.5 eV. Within 1.5 eV of the Fermi level it is lowest (0.24) at +1.30 eV."]}, "run_times": {"this_property": ["Our DFT code, r²SCAN single point with density of states (9 atoms, 405 k-points, 2,312-point k-mesh for the density of states): 51 s on 16 vCPUs (Intel Xeon)."]}}